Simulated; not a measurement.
{"series": "A molecule breaks one of a surface atom's bonds (the etchant: HF; the surface: Si(100)-(2×1), with one H on each dimer atom; the site: 1; the bond: to *Ge (a back bond); the atom's end groups: F; the atom's bonds to the solid: 3; the atom's replaced neighbours: 2 Ge)", "what_changes": "the proton's relay", "about": "These values are gathered from the members' own records, and the series may have further members that aren't given here. A pair of members is compared in the methods that have both. The methods disagree on it if two put it in opposite orders, each by more than any stated margin, and it's otherwise too close to tell if one is within that margin. Signs are counted likewise. A percentage is null where the mean size is within the margin. Agreement between methods doesn't show that they're right.", "quantities": [{"quantity": "the adsorption energy, in eV", "methods_and_checks": [{"for": ["H₂O"], "about": "Plane-wave PAW DFT on slabs in the DFT code, with no zero-point terms. A learned potential proposed the structures, r²SCAN+rVV10 converged them, and any other method is a single point on those. Where 17 saddles from the same search were set against experiments, mostly for small molecules on silicon and metals, r²SCAN+rVV10's energy from the gas was off by 0.38 eV on average (70% of their mean size), and too low in 16. Against seven measured activation energies of eliminations from silanes, halodisilanes and germanes in the gas, r²SCAN+rVV10 with zero-point terms was off by 0.18 eV on average (8%), and missed our mark on the changes between like reactions (0.28 eV off, or about 100% of their mean size). On those molecules ωB97M-V (7%) and CCSD(T) (5%) met our marks. The highest step of one atom's removal didn't predict the measured activation energies of eight whole etches of Si and SiO₂, and missed our mark. Three of those, all by halogens or their atoms, had a stage for which no path to a stable product was found, and the other five were off by 0.8 eV on average (about 80%). RPBE has no dispersion term, so can put a state that dispersion binds, as it does a large adsorbed molecule, far too high. The methods' agreement is therefore also counted without it."}, {"for": ["none"], "about": "Plane-wave PAW DFT on slabs in the DFT code, with no zero-point terms. A learned potential proposed the structures, r²SCAN+rVV10 converged them, and any other method is a single point on those. Where 17 saddles from the same search were set against experiments, mostly for small molecules on silicon and metals, r²SCAN+rVV10's energy from the gas was off by 0.38 eV on average (70% of their mean size), and too low in 16. Against seven measured activation energies of eliminations from silanes, halodisilanes and germanes in the gas, r²SCAN+rVV10 with zero-point terms was off by 0.18 eV on average (8%), and missed our mark on the changes between like reactions (0.28 eV off, or about 100% of their mean size). On those molecules ωB97M-V (7%) and CCSD(T) (5%) met our marks. The highest step of one atom's removal didn't predict the measured activation energies of eight whole etches of Si and SiO₂, and missed our mark. Three of those, all by halogens or their atoms, had a stage for which no path to a stable product was found, and the other five were off by 0.8 eV on average (about 80%). RPBE has no dispersion term, so can put a state that dispersion binds, as it does a large adsorbed molecule, far too high. The methods' agreement is therefore also counted without it. A value “on a cluster” is a hybrid's on the slab, corrected to the named method on a cluster that is cut from it, and so isn't independent of that hybrid's."}], "members": [{"member": "H₂O", "note": "Its own record lists a doubt. Its path starts with one bond already parted, for which no saddle was located.", "r²SCAN+rVV10": -0.9, "HSE06-D3(BJ)": -0.78, "rev-vdW-DF2": -0.78, "RPBE": -0.04, "ωB97M-V": -0.85}, {"member": "none", "note": "Its own record lists a doubt.", "r²SCAN+rVV10": -0.37, "CCSD(T) on a cluster": -0.33, "HSE06-D3(BJ)": -0.32, "rev-vdW-DF2": -0.33, "RPBE": -0.07, "ωB97M-V": -0.36}], "agreement": {"margin": 0.03, "all methods but RPBE and CCSD(T) on a cluster": {"on_each_member's_sign": {"agree": 2, "disagree": 0}, "on_each_pair's_order": {"agree": 1, "disagree": 0}}, "all methods": {"on_each_member's_sign": {"agree": 2, "disagree": 0}, "on_each_pair's_order": {"agree": 0, "disagree": 0, "too_close_to_tell": 1}}, "HSE06-D3(BJ) against r²SCAN+rVV10": {"on_each_member's_sign": {"agree": 2, "disagree": 0}, "on_each_pair's_order": {"agree": 1, "disagree": 0}, "mean_difference": 0.085, "mean_absolute_difference_as_percent_of_the_mean_size": 13.4, "mean_absolute_difference_in_changes_between_members_as_percent_of_their_mean_size": 13.2}, "rev-vdW-DF2 against r²SCAN+rVV10": {"on_each_member's_sign": {"agree": 2, "disagree": 0}, "on_each_pair's_order": {"agree": 1, "disagree": 0}, "mean_difference": 0.08, "mean_absolute_difference_as_percent_of_the_mean_size": 12.6, "mean_absolute_difference_in_changes_between_members_as_percent_of_their_mean_size": 15.1}, "ωB97M-V against r²SCAN+rVV10": {"on_each_member's_sign": {"agree": 2, "disagree": 0}, "on_each_pair's_order": {"agree": 1, "disagree": 0}, "mean_difference": 0.03, "mean_absolute_difference_as_percent_of_the_mean_size": 4.7, "mean_absolute_difference_in_changes_between_members_as_percent_of_their_mean_size": 7.5}, "RPBE against r²SCAN+rVV10": {"on_each_member's_sign": {"agree": 2, "disagree": 0}, "on_each_pair's_order": {"agree": 0, "disagree": 0, "too_close_to_tell": 1}, "mean_difference": 0.58, "mean_absolute_difference_as_percent_of_the_mean_size": 91.3, "mean_absolute_difference_in_changes_between_members_as_percent_of_their_mean_size": 105.7}}}, {"quantity": "the reaction energy, in eV", "methods_and_checks": [{"for": ["H₂O"], "about": "Plane-wave PAW DFT on slabs in the DFT code, with no zero-point terms. A learned potential proposed the structures, r²SCAN+rVV10 converged them, and any other method is a single point on those. Where 17 saddles from the same search were set against experiments, mostly for small molecules on silicon and metals, r²SCAN+rVV10's energy from the gas was off by 0.38 eV on average (70% of their mean size), and too low in 16. Against seven measured activation energies of eliminations from silanes, halodisilanes and germanes in the gas, r²SCAN+rVV10 with zero-point terms was off by 0.18 eV on average (8%), and missed our mark on the changes between like reactions (0.28 eV off, or about 100% of their mean size). On those molecules ωB97M-V (7%) and CCSD(T) (5%) met our marks. The highest step of one atom's removal didn't predict the measured activation energies of eight whole etches of Si and SiO₂, and missed our mark. Three of those, all by halogens or their atoms, had a stage for which no path to a stable product was found, and the other five were off by 0.8 eV on average (about 80%). RPBE has no dispersion term, so can put a state that dispersion binds, as it does a large adsorbed molecule, far too high. The methods' agreement is therefore also counted without it. A relay comes back unchanged, so it can't change this energy. Any differences here only show which forms of the surface and the product each case's search found."}, {"for": ["none"], "about": "Plane-wave PAW DFT on slabs in the DFT code, with no zero-point terms. A learned potential proposed the structures, r²SCAN+rVV10 converged them, and any other method is a single point on those. Where 17 saddles from the same search were set against experiments, mostly for small molecules on silicon and metals, r²SCAN+rVV10's energy from the gas was off by 0.38 eV on average (70% of their mean size), and too low in 16. Against seven measured activation energies of eliminations from silanes, halodisilanes and germanes in the gas, r²SCAN+rVV10 with zero-point terms was off by 0.18 eV on average (8%), and missed our mark on the changes between like reactions (0.28 eV off, or about 100% of their mean size). On those molecules ωB97M-V (7%) and CCSD(T) (5%) met our marks. The highest step of one atom's removal didn't predict the measured activation energies of eight whole etches of Si and SiO₂, and missed our mark. Three of those, all by halogens or their atoms, had a stage for which no path to a stable product was found, and the other five were off by 0.8 eV on average (about 80%). RPBE has no dispersion term, so can put a state that dispersion binds, as it does a large adsorbed molecule, far too high. The methods' agreement is therefore also counted without it. A value “on a cluster” is a hybrid's on the slab, corrected to the named method on a cluster that is cut from it, and so isn't independent of that hybrid's. A relay comes back unchanged, so it can't change this energy. Any differences here only show which forms of the surface and the product each case's search found."}], "members": [{"member": "H₂O", "note": "Its own record lists a doubt.", "r²SCAN+rVV10": -0.76, "HSE06-D3(BJ)": -0.53, "rev-vdW-DF2": -0.63, "RPBE": -0.24, "ωB97M-V": -0.73}, {"member": "none", "note": "Its own record lists a doubt.", "r²SCAN+rVV10": -0.76, "CCSD(T) on a cluster": -0.64, "HSE06-D3(BJ)": -0.53, "rev-vdW-DF2": -0.63, "RPBE": -0.24, "ωB97M-V": -0.73}], "agreement": {"margin": 0.03, "all methods but RPBE and CCSD(T) on a cluster": {"on_each_member's_sign": {"agree": 2, "disagree": 0}, "on_each_pair's_order": {"agree": 0, "disagree": 0, "too_close_to_tell": 1}}, "all methods": {"on_each_member's_sign": {"agree": 2, "disagree": 0}, "on_each_pair's_order": {"agree": 0, "disagree": 0, "too_close_to_tell": 1}}, "HSE06-D3(BJ) against r²SCAN+rVV10": {"on_each_member's_sign": {"agree": 2, "disagree": 0}, "on_each_pair's_order": {"agree": 0, "disagree": 0, "too_close_to_tell": 1}, "mean_difference": 0.23, "mean_absolute_difference_as_percent_of_the_mean_size": 30.3, "mean_absolute_difference_in_changes_between_members_as_percent_of_their_mean_size": null}, "rev-vdW-DF2 against r²SCAN+rVV10": {"on_each_member's_sign": {"agree": 2, "disagree": 0}, "on_each_pair's_order": {"agree": 0, "disagree": 0, "too_close_to_tell": 1}, "mean_difference": 0.13, "mean_absolute_difference_as_percent_of_the_mean_size": 17.1, "mean_absolute_difference_in_changes_between_members_as_percent_of_their_mean_size": null}, "ωB97M-V against r²SCAN+rVV10": {"on_each_member's_sign": {"agree": 2, "disagree": 0}, "on_each_pair's_order": {"agree": 0, "disagree": 0, "too_close_to_tell": 1}, "mean_difference": 0.03, "mean_absolute_difference_as_percent_of_the_mean_size": 3.9, "mean_absolute_difference_in_changes_between_members_as_percent_of_their_mean_size": null}, "RPBE against r²SCAN+rVV10": {"on_each_member's_sign": {"agree": 2, "disagree": 0}, "on_each_pair's_order": {"agree": 0, "disagree": 0, "too_close_to_tell": 1}, "mean_difference": 0.52, "mean_absolute_difference_as_percent_of_the_mean_size": 68.4, "mean_absolute_difference_in_changes_between_members_as_percent_of_their_mean_size": null}}}]}